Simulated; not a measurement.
{"formula": "NiCuSi", "space_group": "P2_1/m", "property": "Bader charges", "method": {"name": "r²SCAN, with Bader's analysis of the density", "program": "our DFT code", "known_error": "In our tests on over 100 crystals, our DFT code's and VASP's mean charges of an element differed by 0.01 e in the median, and by about 0.3 e at most, in perchlorates, where our DFT code's match a calculation with all the electrons."}, "notes": ["A Bader charge is not an oxidation state: in a salt it's usually smaller, and in an alloy it also counts how the atoms share the space.", "Our own script averages the atoms' charges, and gives any maximum of the density on a bond between two like atoms of a non-metal or metalloid to those atoms.", "Electrons between the atoms, as in an electride, count as an atom's unless the density has a maximum there."], "structure": {"cell": {"a": 3.666, "b": 3.521, "c": 5.543, "beta": 100.43}, "sites": [["Ni", "2e", 0.2478, 0.25, 0.0007], ["Cu", "2e", 0.6585, 0.25, 0.6603], ["Si", "2e", 0.8211, 0.25, 0.2707]], "relaxed_in": "r²SCAN", "starting_structure": "a calculated one from the Alexandria database"}, "values": {"mean_charges_e": {"Ni": -0.32, "Cu": 0.0, "Si": 0.32}, "mean_basin_volumes_Å3": {"Ni": 11.0, "Cu": 11.7, "Si": 12.5}}, "ground_state": {"method": "r²SCAN", "program": "our DFT code", "energy_above_hull_meV_per_atom": 98, "magnetic_order": "none"}, "run_times": {"this_property": ["Our DFT code, r²SCAN single point with Bader charges (6 atoms, 1,260 k-points): 57 s on 4 vCPUs (Intel Xeon)."]}}